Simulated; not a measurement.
{"formula": "EuPd2Si2", "space_group": "I4/mmm", "property": "relaxed structure and ground state", "method": {"name": "LDA", "program": "dft", "in_general": "The crystal is relaxed with density functional theory in a plane-wave PAW code, using LDA, the local density approximation, with spin. DFT starts from a learned potential's guess (PET-MAD or PET-OMat) where that lies near the starting structure, and from the starting structure too where the guess goes far. A few collinear magnetic orders are tried wherever a moment survives, and the relaxation keeps the starting symmetry unless such an order lowers it. All this is at 0 K, for perfectly ordered crystals, without zero-point energy, spin–orbit coupling, a Hubbard U or long-range dispersion forces.", "caveats": ["Its PAW files were made for PBE, and in tests two programs' LDA formation energies typically differed by 0.01 eV per atom, and by 0.02 in oxides."]}, "notes": ["Eu's 4f electrons are in the valence. Functionals often place such levels poorly, and we haven't tested LDA on them."], "structure": {"cell": {"a": 4.124, "c": 9.877}, "sites": [["Eu", "2a", 0, 0, 0], ["Pd", "4d", 0, 0.5, 0.25], ["Si", "4e", 0, 0, 0.3801]], "relaxed_in": "LDA", "starting_structure": "a calculated one from the Materials Project", "before_relaxation": {"space_group": "I4/mmm", "cell": {"a": 4.237, "c": 9.953}, "sites": [["Eu", "2a", 0, 0, 0], ["Pd", "4d", 0, 0.5, 0.25], ["Si", "4e", 0, 0, 0.3785]]}}, "values": {"volume_Å3_per_atom": 16.79, "density_g_per_cm3": 8.32, "formation_energy_eV_per_atom": -0.931, "band_gap_eV": 0.0, "magnetic_order": "antiferromagnetic", "net_spin_moment_μB_per_formula_unit": 0.0, "largest_atomic_spin_moment_μB": 6.58}, "notes_on_the_results": {"notes": ["Relaxed EuPd₂Si₂: space group I4/mmm, 5 atoms in the primitive cell, 16.79 Å³ per atom, 8.32 g/cm³", "Neighbours: Eu has 8 Si at 3.15 Å and 8 Pd at 3.22 Å [2 more Si at 3.75 Å]. Pd has 4 Si at 2.43 Å, 4 Pd at 2.92 Å and 4 Eu at 3.22 Å. Si has 1 Si at 2.37 Å, 4 Pd at 2.43 Å and 4 Eu at 3.15 Å [1 more Eu at 3.75 Å].", "Formation energy: −0.931 eV per atom, from bcc Eu (space group Im-3m, antiferromagnetic in LDA), fcc Pd (space group Fm-3m) and Si (space group Fd-3m).", "Magnetism: antiferromagnetic, with no net moment. Spins are parallel out to 4.12 Å, and opposed in all of the Eu–Eu pairs at 5.74 Å and in none at 5.83 Å. The spins form alternating (001) layers, 4.9 Å apart. The moments within atomic spheres, whose radii are about 0.4 of each atom's shortest bond and so grow with it, are Eu ±6.58 μB.", "This is the lowest state found from four collinear starts. On the structure relaxed from parallel spins, rougher runs with fewer k-points give the states these energies in meV per Eu, by the share of Eu–Eu pairs that are opposed: this order (none at 4.13 Å and all at 5.73 Å), −17.9; half at 4.13 Å and half at 5.73 Å, −7.5; all at 4.13 Å and half at 5.73 Å, −5.2; parallel, 0. With each relaxed and with the full k-points, this state lies 12.6 meV per Eu below parallel spins.", "Band gap (LDA): none, so it is a metal. The density of states at the Fermi level, averaged over about 0.1 eV, is 0.94 per eV per atom."]}, "run_times": {"this_calculation": ["LDA single point, 11 runs (spin-polarised): from 5 s (5 atoms, 128 k-points) to 21 s (10 atoms, 256 k-points, light settings) on 4 vCPUs (AMD EPYC), summing to 1.8 min.", "LDA relaxation (5 atoms, 512 k-points, spin-polarised, 6 steps): 13 s on 4 vCPUs (AMD EPYC).", "LDA relaxation, 2 runs (spin-polarised, 5 steps): 6 s (5 atoms, 1,125 k-points) and 16 s (10 atoms, 576 k-points) on 16 vCPUs.", "LDA single point with band energies (10 atoms, 576 k-points, bands at 144 k-points, spin-polarised): 14 s on 16 vCPUs (AMD EPYC).", "Together these used 18 vCPU-minutes."]}}